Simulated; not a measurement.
{"formula": "Mn3Rh5", "space_group": "Amm2", "property": "relaxed structure and formation energy", "method": {"name": "r²SCAN", "program": "dft", "known_error": "On magnetic metals in our tests, it missed measured formation enthalpies by 0.08 eV per atom and volumes by 2% on average. Its competing phases and elements may have used any of our builds. Put on one zero, their energies agreed within 0.13 meV per atom in nine of ten, but about one magnetic run in fifty ended in another state."}, "notes": ["A learned potential took the relaxation's first steps, and DFT finished it. No distortion of lower symmetry was looked for, except any that an order of spins or orbitals brings, so the crystal may be unstable against one.", "The hull is built from a list of measured and predicted phases of these elements, in the same method. Most of those were relaxed by a learned potential and then loosely by DFT, which in a few left the potential's cell as it was.", "In our tests the cohesive energies of 22 transition metals missed by 0.4 eV per atom on average, and a compound carries its elements' errors in proportion.", "The states at the Fermi level are averaged over about 0.1 eV.", "A label such as Mn1 counts that element's sites, in the structure's order.", "The formation energy is relative to antiferromagnetic δ-Mn (lower in r²SCAN than its usual form) and fcc Rh.", "Our list of phases has no other structure of this formula, so none was compared.", "r²SCAN can give a metal moments that are too large, or that the real one lacks, and can choose the wrong order.", "r²SCAN's large moments on Mn made several metals' volumes over 5% too large in our tests."], "values": {"formation_energy_eV_per_atom": -0.283, "energy_above_hull_meV_per_atom": 40, "cohesive_energy_eV_per_atom": 4.89, "band_gap_eV": 0.0, "states_at_fermi_level_per_eV_per_atom": 1.16, "unenhanced_sommerfeld_coefficient_mJ_per_K2_per_mol_of_atoms": 2.73, "density_g_per_cm3": 10.24, "volume_Å3_per_atom": 13.77, "magnetic_order": "ferrimagnetic", "kind_of_order_is_decided_in_this_method": true, "net_moment_μB_per_formula_unit": 3.3, "dimensions_of_bonding": 3, "is_polar": true, "nearest_neighbours_Å": {"Mn–Rh": 2.65, "Rh–Rh": 2.66}, "neighbours": {"Mn1": "10 Rh at 2.66 to 2.70 Å and 2 Mn at 2.75 Å [anticuboctahedron]", "Mn2": "8 Rh (4 at 2.65, 2 at 2.68 and 2 at 2.71 Å) and 4 Mn (2 at 2.73 and 2 at 2.75 Å) [anticuboctahedron]", "Mn3": "10 Rh at 2.65 to 2.75 Å and 2 Mn at 2.73 Å [anticuboctahedron]", "Rh1": "8 Rh (4 at 2.66, 2 at 2.68 and 2 at 2.70 Å) and 4 Mn (2 at 2.69 and 2 at 2.75 Å) [anticuboctahedron]", "Rh2": "6 Mn at 2.65 to 2.71 Å and 6 Rh at 2.66 to 2.75 Å [anticuboctahedron]", "Rh3": "6 Mn at 2.65 to 2.71 Å and 6 Rh at 2.68 to 2.76 Å [anticuboctahedron]"}, "lowest_mixture_of_other_formulas": [{"formula": "MnRh", "space_group": "Pm-3m", "share_of_atoms": 0.667, "formation_energy_eV_per_atom": -0.42, "structure_is_from": "the Materials Project"}, {"formula": "MnRh7", "space_group": "Fm-3m", "share_of_atoms": 0.333, "formation_energy_eV_per_atom": -0.129, "structure_is_by_analogy": true}], "energy_above_that_mixture_meV_per_atom": 40}, "structure": {"cell": {"a": 4.328, "b": 5.498, "c": 9.262}, "sites": [["Mn", "2a", 0, 0, 0.004], ["Mn", "2a", 0, 0, 0.5], ["Mn", "2b", 0.5, 0, 0.6792], ["Rh", "2b", 0.5, 0, 0.1762], ["Rh", "4d", 0, 0.2495, 0.7523], ["Rh", "4e", 0.5, 0.2508, 0.4271]], "relaxed_in": "r²SCAN", "before_relaxation": {"source": "a guess, made by putting other elements into another crystal's structure, and relaxing or resizing it with learned potentials", "space_group": "Amm2", "cell": {"a": 4.383, "b": 5.688, "c": 9.071}, "sites": [["Mn", "2a", 0, 0, 0], ["Mn", "2a", 0, 0, 0.4893], ["Mn", "2b", 0.5, 0, 0.6945], ["Rh", "2b", 0.5, 0, 0.1865], ["Rh", "4d", 0, 0.2482, 0.7444], ["Rh", "4e", 0.5, 0.2472, 0.4407]]}}, "run_times": {"relaxation_and_ground_state": ["The learned potential PET-OMat, first guess at the structure, which DFT may not use (8 atoms): 9 s on 4 vCPUs (AMD EPYC).", "r²SCAN single point, 8 runs (8 atoms, spin-polarised): from 16 s (96 k-points) to 28 s (420 k-points, light settings) on 4 vCPUs (AMD EPYC), summing to 3.1 min.", "r²SCAN single point, 18 runs (spin-polarised): from 16 s (8 atoms, 768 k-points) to 47 s (16 atoms, 384 k-points) on 16 vCPUs (AMD EPYC), summing to 8.4 min.", "r²SCAN relaxation, 5 runs (spin-polarised): from 19 s (8 atoms, 320 k-points, 6 steps) to 40 s (16 atoms, 168 k-points, 6 steps) on 16 vCPUs (AMD EPYC), summing to 2.6 min.", "r²SCAN single point with band energies (8 atoms, 768 k-points, bands at 317 k-points, spin-polarised): 34 s on 16 vCPUs (AMD EPYC).", "Together these used 3.3 vCPU-hours."]}}